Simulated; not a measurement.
{"formula": "Dy3Cu4Ge4", "space_group": "Immm", "property": "relaxed structure and formation energy", "method": {"name": "r²SCAN", "program": "our DFT code", "known_error": "On compounds of trivalent lanthanides with 4f in the core in our tests, it missed measured volumes by 1.5% and five formation enthalpies by 0.1 eV per atom on average. Its competing phases and elements may have used one too. Put on one zero, their energies agreed within 0.13 meV per atom in nine of ten, but about one magnetic run in fifty ended in another state."}, "notes": ["A learned potential took the relaxation's first steps, and DFT finished it. No distortion of lower symmetry was looked for, except any that an order of spins or orbitals brings, so the crystal may be unstable against one.", "The hull is built from a list of measured and predicted phases of these elements, in the same method. Most of those were relaxed by a learned potential and then loosely by DFT, which in a few left the potential's cell as it was.", "The states at the Fermi level are averaged over about 0.1 eV.", "A label such as Dy1 counts that element's sites, in the structure's order.", "The formation energy is relative to hcp Dy (taken without spin, though weak 5d moments would lower it by about 20 meV per atom), fcc Cu and diamond Ge.", "Our list of phases has no other structure of this formula, so none was compared.", "Dy is calculated as trivalent, with its 4f electrons held in the core, so their moment and levels are left out. Its PAW file is pslibrary's, regenerated with an added f projector that was set by agreement with VASP.", "Holding 4f in the core leaves false steps in formation energy from one lanthanide to the next. The energy above the hull mostly cancels these steps. A frozen 4f shell overstates the lanthanides' contraction. In our r²SCAN tests against measured cells, insulators' volumes were typically 2% too large with Pr or Nd and 1 to 2% too small with Dy to Tm, against 0.5% too large with Y, La or Lu."], "values": {"formation_energy_eV_per_atom": -0.702, "energy_above_hull_meV_per_atom": 0, "band_gap_eV": 0.0, "states_at_fermi_level_per_eV_per_atom": 0.19, "unenhanced_sommerfeld_coefficient_mJ_per_K2_per_mol_of_atoms": 0.45, "density_g_per_cm3": 8.98, "volume_Å3_per_atom": 17.34, "magnetic_order_without_4f_moments": "none", "dimensions_of_bonding": 3, "is_polar": false, "nearest_neighbours_Å": {"Cu–Ge": 2.47, "Dy–Ge": 2.92}, "neighbours": {"Dy1": "6 Ge (4 at 2.92 and 2 at 3.00 Å) and 8 Cu at 3.37 Å", "Dy2": "6 Ge (2 at 2.97 and 4 at 3.04 Å), 6 Cu (4 at 2.98 and 2 at 3.04 Å) and 1 Dy at 3.62 Å [2 more Ge at 3.51 Å]", "Cu": "4 Ge (1 at 2.47, 2 at 2.52 and 1 at 2.60 Å), 1 Cu at 2.50 Å and 5 Dy (2 at 2.98, 1 at 3.04 and 2 at 3.37 Å) [2 more Cu at 3.17 Å]", "Ge1": "2 Cu at 2.47 Å, 1 Ge at 2.52 Å and 6 Dy (2 at 2.92 and 4 at 3.04 Å)", "Ge2": "6 Cu (4 at 2.52 and 2 at 2.60 Å) and 3 Dy (2 at 2.97 and 1 at 3.00 Å) [2 more Dy at 3.51 Å]"}, "lowest_mixture_of_other_formulas": [{"formula": "DyCuGe", "space_group": "P6_3mc", "share_of_atoms": 0.545, "formation_energy_eV_per_atom": -0.775, "structure_is_from": "the Materials Project"}, {"formula": "DyCu2Ge2", "space_group": "I4/mmm", "share_of_atoms": 0.455, "formation_energy_eV_per_atom": -0.556, "structure_is_from": "the Materials Project"}], "energy_above_that_mixture_meV_per_atom": -26}, "measured": ["Measured at an unlisted temperature: a = 4.180 Å, b = 6.626 Å and c = 13.882 Å (Wawrzyńska et al., Journal of Magnetism and Magnetic Materials 264, 192, 2003; COD 1532680). The relaxed volume is 0.8% smaller. In the measured cell, the relaxed fractional coordinates put every atom within 0.05 Å of its measured place.", "The measured magnetic order is antiferromagnetic, by neutron diffraction, on a powder (Wawrzyńska and Szytuła, Materials Science-Poland, 2006). The calculation holds the 4f electrons of Dy in the core, and so leaves out their moments.", "A real order can be non-collinear, or repeat over a longer distance than any of the few arrangements that are calculated.", "Measured: volume 17.48 Å³/atom (diffraction)."], "structure": {"cell": {"a": 4.172, "b": 6.606, "c": 13.844}, "sites": [["Dy", "2a", 0, 0, 0], ["Dy", "4j", 0.5, 0, 0.3692], ["Cu", "8l", 0, 0.3111, 0.3313], ["Ge", "4h", 0, 0.1909, 0.5], ["Ge", "4i", 0, 0, 0.2167]], "relaxed_in": "r²SCAN", "before_relaxation": {"source": "a measured one from the Crystallography Open Database", "space_group": "Immm", "cell": {"a": 4.18, "b": 6.626, "c": 13.882}, "sites": [["Dy", "2a", 0, 0, 0], ["Dy", "4j", 0.5, 0, 0.3676], ["Cu", "8l", 0, 0.316, 0.3288], ["Ge", "4h", 0, 0.192, 0.5], ["Ge", "4i", 0, 0, 0.217]]}}, "notes_on_the_results": {"notes": ["The relaxed crystal is itself among the listed phases, one from the Materials Project, and the Materials Project or the COD lists a sample in its space group.", "No lower state came from starting with parallel spins."]}, "run_times": {"relaxation_and_ground_state": ["Our DFT code, r²SCAN single point, 5 runs (11 atoms): from 11 s (200 k-points, light settings) to 29 s (480 k-points) on 4 vCPUs (AMD EPYC), summing to 94 s.", "Our DFT code, r²SCAN relaxation, 2 runs (11 atoms, 4 steps): 9 s (192 k-points) and 21 s (480 k-points) on 16 vCPUs (AMD EPYC).", "Our DFT code, r²SCAN single point with band energies (11 atoms, 240 k-points, bands at 193 k-points): 15 s on 16 vCPUs (AMD EPYC).", "Together these used 18 vCPU-minutes."]}}